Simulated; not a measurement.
{"formula": "Zr2Zn3Al", "space_group": "P6_3/mmc", "property": "relaxed structure and formation energy", "method": {"name": "r²SCAN", "program": "dft", "known_error": "On alloys and other crystals with few anions or none in our tests, it missed measured formation enthalpies by 0.05 eV per atom and volumes by 1.5% on average. Its competing phases and elements may have used any of our builds. Put on one zero, their energies agreed within 0.13 meV per atom in nine of ten, but about one magnetic run in fifty ended in another state."}, "notes": ["A learned potential took the relaxation's first steps, and DFT finished it. No distortion of lower symmetry was looked for, except any that an order of spins or orbitals brings, so the crystal may be unstable against one.", "The hull is built from a list of measured and predicted phases of these elements, in the same method. Most of those were relaxed by a learned potential and then loosely by DFT, which in a few left the potential's cell as it was.", "In our tests the cohesive energies of 22 transition metals missed by 0.4 eV per atom on average, and a compound carries its elements' errors in proportion.", "The states at the Fermi level are averaged over about 0.1 eV.", "The formation energy is relative to ω-Zr (lower in r²SCAN than its usual form), hcp Zn and fcc Al.", "r²SCAN can give a metal moments that are too large, or that the real one lacks, and can choose the wrong order."], "caution": "Some of these results are doubtful; see the notes after them.", "values": {"formation_energy_eV_per_atom": -0.443, "energy_above_hull_meV_per_atom": 2, "cohesive_energy_eV_per_atom": 3.67, "band_gap_eV": 0.0, "states_at_fermi_level_per_eV_per_atom": 0.34, "unenhanced_sommerfeld_coefficient_mJ_per_K2_per_mol_of_atoms": 0.8, "density_g_per_cm3": 6.69, "volume_Å3_per_atom": 16.78, "magnetic_order": "antiferromagnetic", "kind_of_order_is_decided_in_this_method": false, "net_moment_μB_per_formula_unit": 0.0, "dimensions_of_bonding": 3, "is_polar": false, "nearest_neighbours_Å": {"Zn–Zn": 2.52, "Zn–Al": 2.63, "Zr–Zn": 3.04}, "neighbours": {"Zr": "9 Zn at 3.04 Å, 4 Zr (1 at 3.07 and 3 at 3.24 Å) and 3 Al at 3.09 Å", "Zn": "4 Zn (2 at 2.52 and 2 at 2.74 Å), 2 Al at 2.63 Å and 6 Zr at 3.04 Å [icosahedron]", "Al": "6 Zn at 2.63 Å and 6 Zr at 3.09 Å [icosahedron]"}, "lowest_mixture_of_other_formulas": [{"formula": "ZrZn2", "space_group": "Fd-3m", "share_of_atoms": 0.5, "formation_energy_eV_per_atom": -0.374, "structure_is_from": "the Materials Project"}, {"formula": "ZrZnAl", "space_group": "Imma", "share_of_atoms": 0.5, "formation_energy_eV_per_atom": -0.517, "structure_is_by_analogy": true}], "energy_above_that_mixture_meV_per_atom": 2}, "structure": {"cell": {"a": 5.256, "c": 8.416}, "sites": [["Zr", "4f", "1/3", "2/3", 0.0676], ["Zn", "6h", 0.8264, 0.6528, 0.25], ["Al", "2a", 0, 0, 0]], "relaxed_in": "r²SCAN", "before_relaxation": {"source": "a calculated one from the Alexandria database", "space_group": "P6_3/mmc", "cell": {"a": 5.29, "c": 8.458}, "sites": [["Zr", "4f", "1/3", "2/3", 0.0677], ["Zn", "6h", 0.8262, 0.6524, 0.25], ["Al", "2a", 0, 0, 0]]}}, "notes_on_the_results": {"notes": ["Another structure of this formula, one from Alexandria in space group Pmm2, lies 9 meV per atom above the crystal.", "The magnetic order is undecided, since the lowest states are too close to rank with confidence.", "In its magnetic order, a distortion strains the crystal by up to 0.5% and shifts atoms by up to 0.02 Å, which is averaged out in the structure that is given."]}, "run_times": {"relaxation_and_ground_state": ["The learned potential PET-MAD, first guess at the structure, which DFT may not use (12 atoms): 11 s on 4 vCPUs (Intel Xeon).", "r²SCAN single point, 4 runs (12 atoms): from 12 s (75 k-points, spin-polarised) to 26 s (320 k-points, spin-polarised, light settings) on 4 vCPUs (Intel Xeon), summing to 78 s.", "r²SCAN single point, 9 runs (spin-polarised): from 6 s (12 atoms, 320 k-points, light settings) to 34 s (24 atoms, 300 k-points) on 16 vCPUs, summing to 2.4 min.", "r²SCAN relaxation, 3 runs (spin-polarised, 5 steps): from 12 s (12 atoms, 245 k-points) to 22 s (24 atoms, 90 k-points) on 16 vCPUs (AMD EPYC), summing to 50 s.", "r²SCAN single point (12 atoms, 320 k-points, spin-polarised, light settings): 3.7 min on 4 vCPUs (Intel Xeon).", "r²SCAN single point with band energies (24 atoms, 300 k-points, bands at 135 k-points, spin-polarised): 43 s on 16 vCPUs (AMD EPYC).", "Together these used 84 vCPU-minutes."]}}